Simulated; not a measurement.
{"formula": "In0.938Co0.062Sb", "space_group": "F-43m", "property": "random alloy", "of": {"alloy": "In1-xCoxSb", "x": 0.062}, "method": {"name": "r²SCAN+rVV10 on a special quasirandom cell of 64 atoms, at 0 K and without the entropy of mixing", "program": "The DFT code, and icet 4.0 for the arrangement", "known_error": "We have no test on such alloys, and in our tests on eight alloys of two metals, the mixing energy missed the measured or fitted one by 17 meV per atom on average, and by 48 in Cu–Au."}, "notes": ["In our tests two codes' mixing energies differed by up to 1.3 meV per atom, which here would be 0.04 eV in the interaction parameter.", "The cell's spins were started in the antiferromagnetic order that was found for CoSb. No other start was tried, so a lower state may exist, and a real alloy's spins may be disordered. The mixing energy is taken from each end member's own lowest state, which for InSb has no moments.", "In our tests on metals, r²SCAN made strong magnets' moments 14% too large on average, and gave moments to many that have no magnetic order, which can also shift a mixing energy.", "Without a U, r²SCAN's gap in a compound with moments on an open d shell can be several times too narrow, or missing.", "The cell holds only 2 Co atoms, so it is a rough stand-in for a random alloy.", "The distances are means over each shared site's 4 nearest atoms.", "Our list of phases has no other structure of this formula, so none was compared.", "r²SCAN puts the magnetic metals Cr, Fe and Co too low in energy beside many of their compounds, so one that has been made can seem unstable, most of all where that element is among its competing phases. In our tests, the formation energies of CoSb, Co₂P, Zr₂Co, HfCo₂, FeGe, FeSi and Cr₃Si lay about 0.1 to 0.2 eV per atom above measured ones, but those of Pt's alloys with Cr or Fe (CrPt₃, FePt, FePt₃ and Fe₃Pt) lay about as far below."], "caution": "Some of these results are doubtful; see the notes after them.", "structure": {"cell": {"a": 6.474}, "sites": [[{"In": 0.938, "Co": 0.062}, "4a", 0, 0, 0], ["Sb", "4c", 0.25, 0.25, 0.25]], "relaxed_in": "r²SCAN+rVV10", "starting_structure": "one between the relaxed InSb and CoSb, both begun in the structure of InSb, which is a measured one from the Crystallography Open Database"}, "values": {"mixing_energy_meV_per_atom": 5.1, "interaction_parameter_eV_per_shared_site": 0.173, "formation_energy_eV_per_atom": -0.149, "net_spin_moment_μB_per_atom": null, "mean_sizes_of_spin_moments_in_atomic_spheres_μB": {"Co": 2.05}, "density_g_per_cm3": 5.7, "volume_Å3_per_atom": 33.92, "volume_above_vegards_law_percent": 0.2, "mean_nearest_neighbour_distances_Å": {"In–Sb": 2.82, "Co–Sb": 2.57}}, "ground_state": {"method": "r²SCAN+rVV10", "program": "dft", "energy_above_hull_meV_per_atom": 45}, "notes_on_the_results": {"notes": ["The cell has no gap in r²SCAN+rVV10, so HSE06 wasn't run.", "By a learned potential, CoSb would distort in this structure and gain 291 meV per atom. Its energy and volume leave that out, while the alloy's cell was free to distort, so the mixing energy may be too low, and the departure from Vegard's law may be the distortion's.", "Among measured and predicted phases the hull is of InSb (F-43m), Co16InSb48 (C2/m) and Co, and lies 40 meV per atom below the end members in this structure, from which the mixing energy is taken.", "The mixing energy takes the end members on their usual meshes, and would be 7.2 meV per atom with them on the cell's own k-points. In our tests on small cells of metals, the k-points left errors of up to 4 meV per atom in the mixing energy.", "The cell's net moment of 0.06 μB per atom doesn't count as a value, since it depends on how this one arrangement shares the atoms between the two directions of spin.", "The structure is the supercell's average, in InSb's symmetry, and the atoms lie up to 0.32 Å from its sites. A learned potential took the relaxation's first steps, and DFT finished it.", "The formation energy is relative to ferromagnetic fcc Co (lower in r²SCAN+rVV10 than its usual form), fcc In and rhombohedral Sb."]}, "run_times": {"this_property": ["r²SCAN+rVV10 single point, 18 runs: from 2 s (2 atoms, 6×6×6 k-mesh, light settings) to 1.9 min (4 atoms, 1,024 k-points, spin-polarised) on 4 vCPUs, summing to 6.0 min.", "r²SCAN+rVV10 single point, 3 runs (8 atoms, 432 k-points, spin-polarised, light settings): 15 to 38 s each on 16 vCPUs (AMD EPYC), summing to 74 s.", "r²SCAN+rVV10 single point (64 atoms, 4×4×4 k-mesh, spin-polarised): 25 min on 32 vCPUs (AMD EPYC).", "r²SCAN+rVV10 relaxation, 4 runs (2 atoms): from 19 s (11×11×11 k-mesh, 4 steps) to 29 s (2,000 k-points, spin-polarised, 4 steps) on 4 vCPUs, summing to 93 s.", "r²SCAN+rVV10 relaxation, 5 runs (spin-polarised): from 31 s (4 atoms, 400 k-points, 3 steps) to 3.0 min (4 atoms, 2,916 k-points, 7 steps) on 16 vCPUs (AMD EPYC), summing to 7.0 min.", "r²SCAN+rVV10 relaxation (64 atoms, 3×3×3 k-mesh, spin-polarised, 5 steps): 72 min on 32 vCPUs (AMD EPYC).", "r²SCAN+rVV10 single point with band energies, 3 runs (2 atoms, 7×7×7 k-mesh): from 3 s (bands at 2 k-points) to 4 s (bands at 72 k-points) on 4 vCPUs (Intel Xeon), summing to 10 s.", "r²SCAN+rVV10 single point with band energies (4 atoms, 2,916 k-points, bands at 266 k-points, spin-polarised): 50 s on 16 vCPUs (AMD EPYC).", "r²SCAN+rVV10+SOC single point with band energies (2 atoms, 6×6×6 k-mesh, bands at 7 k-points): 20 s on 4 vCPUs (Intel Xeon).", "The learned potential PET-OMat, first guess at the structure, which DFT may not use (2 atoms): 9 s on 4 vCPUs (AMD EPYC).", "The learned potential PET-OMat, relaxations of the shaken end members, with the choice of their supercell (64 atoms): 1.9 min on 4 vCPUs (AMD EPYC).", "icet and the learned potential PET-OMat, search for a special quasirandom structure, and its relaxation to start DFT from (64 atoms): 29 s on 4 vCPUs (AMD EPYC).", "Together these used 55 vCPU-hours.", "Of these, the runs added for a random alloy's supercell (methods run: r²SCAN+rVV10, a learned potential) used 55 vCPU-hours.", "A calculation may also rest on runs that weren't added for it.", "Its runs, timed or not, include those on its pure end members."]}}